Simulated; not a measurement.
{"formula": "BaAgZn", "space_group": "P-6m2", "property": "orbital make-up of the electronic states", "method": {"name": "r²SCAN, with Löwdin's projections of the states", "program": "our DFT code", "known_error": "In our tests on 61 crystals, our DFT code and VASP agreed within 0.05 eV on a centre and 1 point on a share nine times in ten, but another choice of orbitals often changes a share by 10 to 60% of itself, and typically moves a centre by 0.1 eV, or by 0.3 for an early metal's d and 0.7 for a metal's p."}, "notes": ["Our DFT code projects the states on free atoms' orbitals, made orthogonal by Löwdin's method, and our own script averages over energy, so counts and shares are approximate.", "A shell's centre is the mean energy of the middle 80% of its filled states, over all its element's atoms, and its marks are the means around their 10% and 90% points. Its count includes its share of the bonds, so a formally empty shell has one too.", "In our tests against measurement (in arXiv:1505.05245 and arXiv:2007.11150), r²SCAN put the d states of Zn and Cd 1.6 to 3.2 eV too high.", "Energies are from the Fermi level, and states are counted down to −12 eV, or −17 for Ba 5p and Zn 3d. A shell may have gaps between its marks, so its centre is a mean and needn't be a level. Weight in a distant band can pull a mark far out, and the centre too.", "Densities of states are of both spins, and are converged to about 5%, except beside narrow peaks and in dips. Those at the Fermi level are averaged over about 0.1 eV, so beside a steep edge they take in its tail.", "The empty d shell of Ba is projected on for the shares, and not for the counts.", "The d shell of Ba is wide enough to take in part of the neighbours' states, so its weight at the Fermi level can be too high.", "These states are calculated without spin–orbit coupling, which would split Ba 5p."], "caution": "Some of these results are doubtful; see the notes after them.", "structure": {"cell": {"a": 4.698, "c": 4.549}, "sites": [["Ba", "1a", 0, 0, 0], ["Ag", "1d", "1/3", "2/3", 0.5], ["Zn", "1f", "2/3", "1/3", 0.5]], "relaxed_in": "r²SCAN", "starting_structure": "a calculated one from the Alexandria database"}, "values": {"filled_shells": {"Ba 5p": {"electrons_per_atom": 6.0, "centre_eV": -14.09, "lower_mark_eV": -14.2, "upper_mark_eV": -14.0}, "Ag 4d": {"electrons_per_atom": 9.9, "centre_eV": -5.05, "lower_mark_eV": -5.6, "upper_mark_eV": -4.7}, "Zn 3d": {"electrons_per_atom": 10.0, "centre_eV": -7.49, "lower_mark_eV": -7.6, "upper_mark_eV": -7.4}}, "states_at_the_fermi_level_per_eV_per_atom": 0.68, "mean_states_per_eV_per_atom_in_ranges_from_the_fermi_level": {"−1.5 to 0 eV": 0.38, "−0.3 to 0 eV": 0.73, "0 to 0.3 eV": 0.64, "0 to 1.5 eV": 0.87}, "shares_at_the_fermi_level_percent": {"Ba 5d": 52, "Ag 4d": 2, "the rest": 47}, "states_at_the_fermi_level_per_eV_per_atom_of_its_element": {"Ba 5d": 1.04, "Ag 4d": 0.033, "Zn 3d": 0.004}}, "ground_state": {"method": "r²SCAN", "program": "our DFT code", "energy_above_hull_meV_per_atom": 20, "magnetic_order": "none"}, "notes_on_the_results": {"notes": ["Within 1.5 eV of the Fermi level the density of states, per eV and atom and averaged over about 0.1 eV, is highest (1.35) at +0.95 eV. It stays above half of that from +0.23 to +1.33 eV. Within 1.5 eV of the Fermi level it is lowest (0.20) at −0.80 eV.", "The rest of the states lies in shells that aren't named, such as most elements' outer s, or in no orbital, as between the atoms. At the Fermi level it is so large that the named shells are a poor description. Most metals' empty p shells aren't projected on, so their neighbours' counts and shares take in part of that weight.", "The remaining notes are on the crystal's structure and ground state.", "Learned potentials relaxed some other structures of this formula and put them higher, and DFT didn't calculate them, so one may still be lower."]}, "run_times": {"this_property": ["Our DFT code, r²SCAN single point with density of states, 2 runs (3 atoms, 648 k-points, 3,840-point k-mesh for the density of states): 22 to 23 s each on 4 vCPUs (AMD EPYC).", "Of these, the runs added for the analysis of the shells (methods run: r²SCAN) used 88 vCPU-seconds.", "Of these, the runs added for the analysis of the Fermi level (methods run: r²SCAN) used 92 vCPU-seconds.", "A calculation may also rest on runs that weren't added for it."]}}